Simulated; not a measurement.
{"formula": "Ca3Ag2Al7", "space_group": "R-3m", "property": "surface energy and work function", "of": {"face": "(1 0 -1 1)", "terminations": ["Ca, with Al at 0.37 Å beneath it as cut", "Al, with Ca at 0.32 Å beneath it as cut"]}, "method": {"name": "r²SCAN on a slab", "program": "dft", "known_error": "In our r²SCAN tests, work functions were 0.2 eV too low on average and up to 0.7 (37 faces of 16 crystals), and five elements' mean surface energies within 21% of measurement; compounds' are untested."}, "notes": ["The surface stress is rough: in our test on one face of a metal, it went from 0.8 to 1.9 N/m with the mesh and the thickness.", "The cut breaks 27.6 Ca–Al (3.25 to 3.55 Å), 7.9 Al–Al (2.76 Å), 5.9 Ca–Ag (3.23 Å), 5.9 Ca–Ca (3.46 to 3.83 Å), 3.9 Ag–Al (2.75 Å) and 2.0 Ag–Ag (3.24 Å) bonds per nm², for the two new faces together.", "The slab's two sides differ, so its energy and stress are their means, and any pair of numbers is in the order of the terminations.", "The slab is bare and stoichiometric. A learned potential (PET-OMat) chose its cut and starting positions, from which r²SCAN relaxed it, with its middle held. A reconstruction may have been missed, and no other thickness was tried."], "values": {"mean_surface_energy_J_per_m2": 1.01, "work_function_eV": [2.84, 3.41], "mean_tensile_surface_stress_averaged_over_directions_N_per_m": 1.0, "outer_atoms_move_out_from_slab_middle_A": [{"Ca": -0.27}, {"Al": -0.2}]}, "structure": {"cell": {"a": 5.602, "c": 26.724}, "sites": [["Ca", "3a", 0, 0, 0], ["Ca", "6c", 0, 0, 0.1435], ["Ag", "6c", 0, 0, 0.3355], ["Al", "3b", 0, 0, 0.5], ["Al", "18h", 0.1693, 0.8307, 0.4151]], "relaxed_in": "r²SCAN", "starting_structure": "a measured one from the Crystallography Open Database", "slab": {"atoms": 36, "thickness_A": 14.3, "surface_cell": {"a": 5.6, "b": 9.48, "gamma": 107.2}}}, "ground_state": {"method": "r²SCAN", "program": "dft", "energy_above_hull_meV_per_atom": 0, "magnetic_order": "none"}, "notes_on_the_results": {"notes": ["Another cut of this face gives 1.0 J/m²."]}, "run_times": {"this_property": ["The learned potential PET-OMat, first guess at the structure, which DFT may not use (12 atoms): 8 s on 4 vCPUs (Intel Xeon).", "The learned potential PET-OMat, screening and relaxations of candidate slabs, 3 runs (at most 112 atoms): from 65 s (1 face) to 5.3 min (12 faces) on 16 vCPUs (AMD EPYC), summing to 7.8 min.", "r²SCAN relaxation in a fixed cell, 5 runs (cell with vacuum): from 21 s (24 atoms, 49 k-points, 4 steps) to 83 s (36 atoms, 28 k-points, 4 steps) on 16 vCPUs, summing to 4.8 min.", "r²SCAN single point, 10 runs: from 23 s (12 atoms, 800 k-points) to 2.0 min (48 atoms, 60 k-points, cell with vacuum) on 16 vCPUs, summing to 11 min.", "Together these used 6.2 vCPU-hours.", "These runs were for 5 cuts of its faces together."]}}